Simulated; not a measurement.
{"material": "amorphous Si₅₇Hf₂₉Pb₁₄ oxide", "nominal_atomic_percent": {"Hf": 10.14, "O": 65.03, "Pb": 4.9, "Si": 19.93}, "how_its_cells_were_made": "The learned potential PET-MAD-S 1.6 cooled 6 melts of about 100 atoms (starting temperature 4300 to 4500 K) at 94 to 98 K/ps, with its pressure corrected to DFT's, to 45% of their starting temperature, and then to 300 K in a few ps. VASP, in r²SCAN+rVV10 without spin, then relaxed each glass's atoms and volume at 0 K. Springs kept the hot anions from pairing. So fast a quench leaves more disorder than a real glass has, and the composition may really crystallise or unmix.", "cell": "Number 6 of 6. One cell's values scatter about the glass's.", "atoms_in_the_cell": {"Hf": 10, "O": 65, "Pb": 5, "Si": 20}, "structure": {"method": "A learned potential's quench, last relaxed in r²SCAN+rVV10 by our DFT code.", "cubic_cell_side_angstrom": 11.188, "positions_angstrom": {"Hf": [[5.69, 7.69, 0.92], [8.43, 8.18, 9.88], [1.32, 4.15, 0.74], [10.18, 0.52, 9.66], [3.5, 9.81, 1.82], [1.11, 9.54, 4.02], [6.11, 3.43, 4.55], [2.8, 5.21, 8.48], [2.73, 1.08, 3.86], [7.48, 11.09, 0.13]], "O": [[7.16, 8.89, 0.12], [7.73, 10.7, 6.54], [1.82, 8.48, 2.31], [2.25, 7.2, 8.34], [2.12, 8.62, 5.84], [9.56, 6.79, 10.79], [8.93, 0.3, 4.44], [5.33, 8.39, 4.93], [10.06, 10.97, 7.7], [4.48, 9.39, 0.01], [6.07, 10.92, 9.71], [0.14, 4.09, 2.27], [3.27, 10.17, 3.89], [10.57, 10.14, 3.11], [5.4, 3.33, 9.66], [9.38, 6.33, 5.39], [3.29, 1.43, 5.82], [10.18, 1.72, 2.73], [4.8, 6.69, 10.65], [7.67, 8.45, 3.77], [10.15, 3.76, 4.57], [2.89, 4.2, 10.32], [2.59, 6.17, 3.68], [0.23, 7.09, 6.7], [1.16, 0.45, 8.94], [9.24, 4.73, 9.08], [11.16, 7.78, 4.12], [2.25, 10.89, 0.04], [3.98, 7.55, 1.96], [7.65, 4.59, 5.19], [8.88, 5.44, 2.98], [1.91, 5.99, 1.17], [8.39, 4.53, 0.54], [1.26, 11.18, 5.07], [3.87, 0.61, 1.98], [1.56, 11.12, 2.4], [3.54, 10.44, 8.96], [9.18, 10.04, 10.27], [4.77, 2.27, 3.42], [3.41, 1.65, 9.92], [1.21, 2.37, 3.92], [6.85, 6.32, 1.66], [9.83, 9.05, 5.84], [4.34, 2.98, 0.9], [2.72, 6.04, 6.24], [1.67, 2.2, 0.97], [5.55, 9.36, 2.36], [10.88, 4.39, 10.73], [3.07, 3.85, 4.99], [5.23, 8.51, 8.77], [5.21, 3.21, 6.39], [7.06, 6.79, 9.34], [8.54, 10.92, 1.84], [5.02, 5.45, 4.74], [6.31, 10.75, 4.37], [6.28, 1.16, 1.16], [7.09, 1.86, 5.29], [4.76, 5.93, 8.12], [10.98, 0.51, 0.3], [10.55, 2.44, 8.83], [8.37, 1.29, 10.18], [8.57, 8.67, 7.98], [2.89, 3.42, 7.59], [0.77, 4.77, 8.38], [6.83, 3.81, 2.65]], "Pb": [[6.48, 6.68, 6.07], [6.71, 2.04, 8.52], [4.06, 9.9, 6.1], [0.62, 1.39, 6.74], [9.35, 8.27, 2.34]], "Si": [[10.73, 4.0, 9.02], [6.25, 9.19, 3.84], [9.06, 9.87, 7.03], [4.07, 3.03, 10.48], [10.42, 7.56, 5.53], [3.64, 2.95, 6.27], [9.36, 5.21, 10.65], [2.51, 6.97, 2.27], [9.06, 4.98, 4.54], [4.88, 9.82, 9.67], [11.01, 2.97, 3.39], [3.39, 5.43, 4.86], [5.46, 6.9, 9.2], [1.22, 0.65, 0.97], [9.57, 0.23, 2.96], [1.82, 7.35, 6.8], [2.55, 0.3, 9.7], [7.5, 0.34, 5.15], [7.67, 4.97, 1.95], [4.99, 1.81, 1.84]]}}, "density": {"method": "The volume that VASP's r²SCAN+rVV10 gave after the learned potential's quench.", "known_error": "It was 4% from the measured density (root mean square) in 45 oxide glasses and dense films.", "g_per_cm3": 5.24}, "thermal_conductivity": {"method": "Calculated by the harmonic theory of Allen and Feldman, in r²SCAN+rVV10 without spin, by our plane-wave PAW DFT code. That relaxed the cell's atoms again at its volume, to 0.003 eV/Å, and found its force constants by perturbation theory, at 500 eV and Γ. They were interpolated to 4×4×4 wavevectors, with the long-ranged forces of the Born charges. A mode's diffusivity sums its couplings to the others by the heat flux, and we gave that sum's delta function a Gaussian's standard deviation of 1.3 meV, which is four spacings of the lower half of the modes. The modes have Bose–Einstein statistics, and the structure is frozen at every temperature. Anharmonicity, the long free paths of sound waves, any electrons' heat and a film's interfaces are left out.", "known_error": "It usually reads low, and it failed its check on films. For about 55 bulk oxide glasses at room temperature, it gave a median 0.8 of the measured value, and 0.65 to 1.1 for eight in ten. About a quarter of those were measured as diffusivities, which we multiplied by our own heat capacities. For 19 oxide and nitride films the median was 0.8 too, but that range was 0.5 to 1.6, and it predicted the changes between one laboratory's films no better than assuming none. In–Zn and In–Ga–Zn oxides read 0.45 to 0.75, and no oxide of Hf or Zr could be checked. Other temperatures are nearly unchecked, and the cold values can be much lower still, as Si₃N₄'s was at 100 K.", "at_300_k_w_per_m_k": 0.536, "along_x_y_and_z_at_300_k_w_per_m_k": [0.585, 0.589, 0.435], "by_temperature_w_per_m_k": {"100 K": 0.289, "150 K": 0.384, "200 K": 0.45, "250 K": 0.499, "300 K": 0.536, "400 K": 0.588, "500 K": 0.622, "600 K": 0.643}}, "dielectric_response": {"method": "Perturbation theory in r²SCAN+rVV10 by our DFT code, on a shifted 2×2×2 mesh, with the ions' part from the harmonic modes at Γ. One soft mode can dominate that part in a cell.", "known_error": "These weren't themselves checked against measurements. In 356 oxide cells both constants were a median 2% above those of a method in VASP, whose static constant erred by about 25% against measured oxides. That one was 1.6 to 1.8 times too high for five of nine films with much La or Zr, and only 0.4 to 0.6 of the four highest measured constants, those of Nb₂O₅, SrTa₂O₆, LaLuO₃ and a bismuth borate.", "electronic_dielectric_constant": 3.1, "static_dielectric_constant": 10.7, "mean_born_charges_e": {"Hf": 4.67, "O": -1.99, "Pb": 2.93, "Si": 3.41}}, "run_times": ["r²SCAN+rVV10 relaxation, perturbation theory with a field and Allen–Feldman sums in our DFT code (100 atoms): 558 s on 16 vCPUs (AMD EPYC)."]}